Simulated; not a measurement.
{"title": "Selective deposition: Ru(tmm)(CO)₃ [tricarbonyl(trimethylenemethane)ruthenium] on a layer of the inhibitor Si(nPr)Cl₃ [trichloro(propyl)silane] on bare Cu(111)", "layer": {"each_molecule_binds_by": "Si(nPr)Cl₃ → SiC₃H₇Cl₂* + Cl*", "molecules_in_the_full_cell": 3, "molecules_per_nm2": 2.0, "note": "The layer is taken as given here, whether or not it would form and last at a process's temperature."}, "notation": "A star marks what is bound to the surface, and an inhibitor's group is written as its formula in square brackets.", "series": [{"series": "Selective deposition: Ru(tmm)(CO)₃ [tricarbonyl(trimethylenemethane)ruthenium] on a layer of Si(nPr)Cl₃ [trichloro(propyl)silane] on each surface", "what_changes": "the surface"}, {"series": "Selective deposition: each precursor on a layer of Si(nPr)Cl₃ [trichloro(propyl)silane] on bare Cu(111)", "what_changes": "the precursor"}, {"series": "Selective deposition: Ru(tmm)(CO)₃ [tricarbonyl(trimethylenemethane)ruthenium] on a layer of each inhibitor on bare Cu(111)", "what_changes": "the inhibitor"}], "method": {"slab": "The slab was cut from the bulk crystal, with 4 atomic layers. The lowest 2 are held at the bulk's places. Its pattern was then repeated in a wider cell. Learned potentials proposed the layer's packing. For this record DFT relaxed all but the 54 held atoms of the slab's 150 (Cu₁₀₈Si₃C₉H₂₁Cl₉), in a periodic cell of 13.08 by 13.08 Å at 120° (1.48 nm²) that is 27.5 Å high. Those atoms and that height are the full layer's.", "dft": "Plane-wave PAW DFT, with a cutoff of 540 eV (around which the plane waves fade out), a 2×2 mesh of k-points shifted from Γ by 0.5 and 0.5 of a step, Gaussian smearing of 0.2 eV and a dipole correction. Each gas is one molecule in a box, at the same cutoff. Structures were converged on r²SCAN+rVV10's own forces, to 0.05 eV/Å, or at worst 0.1, unless a doubt says otherwise, by our optimiser, in which a learned potential only chooses the next point. Each energy is then a single point with a search for lower electronic states, magnetic ones included. The values in optB88-vdW and rev-vdW-DF2 are such single points on r²SCAN+rVV10's structures, and not those methods' own minima or saddles.", "search": "The structures were proposed by the potential PET-MAD (PET-MAD-S 1.6, learned from r²SCAN without spin), with D3(BJ) added. For binding, the whole precursor was dropped on the layer from up to 32 starts, and the lowest were briefly annealed with the layer. A reaction's own start counts as bound too, unless the potential's way in to it has a hump that would hinder it. A lower start behind such a hump is noted, or listed as a reaction if it binds by over 1.8 eV. Each search's energies count from the lowest, in DFT, of a few forms of the layer alone, among them any lower one that it had itself made. These reactions were searched, unless a note says otherwise: up to three sorts with the face itself, at the roomiest places that the layer leaves, and the likeliest of a few sorts of attack on the inhibitor. For each, the precursor was lowered into the layer from up to 32 starts, held with its bonds half made, and annealed. The lowest structures were climbed to saddles, or scanned along those bonds. Where the top was low, the precursor was also drawn back out by stages, to look for a higher point on its way in. DFT then converged the best path's top and its products, but didn't follow the path between them. A saddle has a negative curvature in DFT along the reacting bonds, and may have soft unstable motions besides. Where none was reached, the top is a structure that springs held, without the springs' energy, which can lie above or below the true saddle. Where the way in has a top too, the values are for the one whose free energy at 500 K is estimated to be higher, and each rate takes whichever is higher by its own method and temperature. A second learned potential also annealed some of the best structures, and its structure is used where DFT found that clearly lower. A lower pose or path, or another reaction altogether, may exist.", "states": "All of these are r²SCAN+rVV10's, unless a key names another method. An atom's number is its place in the cell, and a bonded neighbour is any atom within about 1.3 times the sum of the covalent radii, which at a saddle can be a mere contact. Energies count from the surface before the step, with any arriving gas far away. The dipole is the whole cell's, and is positive where its positive end is on top. The room above a site is the mean distance to the inhibitors' nearest heavy atom from points 1.5, 3 and 4.5 Å above it, each counted up to 6 Å. Positions are those of the precursor and the atoms that hold it, with the vacuum along +z.", "rates": "Rates are by transition-state theory, from each named method's energies on r²SCAN+rVV10's structures, with a value for each temperature. The spread is the range of the methods' logarithms. rev-vdW-DF2 and optB88-vdW are close kin, so their agreement shows little. Gases are ideal, with their translation, rigid rotation, symmetry number and spin. Estimated vibrations come from a rule of ours, which turns a gas's rigid motions into soft vibrations and is fitted to calculated ones, so their prefactors are only typical ones. On 919 calculated states, most of them outside that fit, it misses the free energy's thermal part by 12% on average (about 13-fold in a rate at 280 °C), and by far more with bulky ligands, so it's shifted to match a like calculated state where there is one. For a bulky precursor that is bonded or reacting on an insulator's layer, that shift instead comes from fits of ours to how tightly its structure is held, made on about 4,000 calculated states. With each face left out in turn, they miss those states' thermal part by 5% on average (about threefold in a rate at 250 °C). They're less sure in the most crowded states, and at a top that is no saddle. On a conductor's layer the same fits are used, and are less sure, since they were made on insulators. They're corrected there by half of their mean miss on the clean face, for that precursor or else for others. Every site is taken to cover 0.2 nm², to match the calculated one, to ignore its neighbours and to trap each molecule that strikes it while it's empty. Desorption follows from that by detailed balance. “At once” marks a constant over kT/h, about 10¹³ s⁻¹, where this theory fails and no spread is given. A reaction's rate is how fast an unreacted site is converted for good, if that were its only reaction. A product can fall back until its by-product leaves, or until a further step uses it up, which is assumed to take a second. Only the time that a site spends unreacted is counted, so a rate can exceed that step's. The rate includes the wait for a molecule, so it can't exceed the collisions, and methods that all reach that limit may still differ on the barrier. Tunnelling, other conformers and a weakly bound molecule's free gliding are left out, so the spread isn't the whole error. These are single steps on an ideal face, and not rates of growth."}, "known_errors": ["This method's transition states missed our check against measurements: r²SCAN+rVV10 put 18 of 19, mostly of small molecules on silicon and metals, lower against the gas than experiments do, and was off by 0.38 eV on average (76% of their mean size, or 3.7 decades in a rate at 250 °C), and rev-vdW-DF2 by 0.30 eV (59%). A second check judged r²SCAN+rVV10's mean errors by pass marks that we fixed beforehand. Its measurements are mostly of small molecules, and its desorptions mostly of weakly bound ones, near 200 K. The 55 free-energy barriers to desorption from metals were 22% off, mostly too high, which passes, but is no better than guessing one value for all (rev-vdW-DF2 was 30% off, mostly too low, and misses). Without Au and Ag r²SCAN+rVV10's error is 32%, which would miss. The 31 on bare oxides and graphite were 18% off, which passes (rev-vdW-DF2 was 29% off, and misses). The 20 prefactors of desorption were 1.5 decades off, mostly too high, which only just passes, but is no better than guessing one value for all. The 16 free-energy barriers to a first reaction on metals were 26% off, mostly too low, which misses (rev-vdW-DF2 was 26% off, mostly too low, and misses). The 14 free-energy barriers to a layer's decomposition on metals were 51% off, mostly too high, which misses, and is no better than guessing one value for all (rev-vdW-DF2 was 50% off, and misses). The worst was four times too high, in a perfect layer that left its fragments no free site, and 3 more layers gave no value. The 10 chances that a precursor reacts at a collision were 4.2 decades off, too high in 8, which misses, and is no better than guessing one value for all (rev-vdW-DF2 was 4.0 decades off, too high in 8, and misses). About half of those references are our estimates from the dose that saturates a face, whereas the calculation is for its best site. The 12 chances that H₂ or CH₄ reacts at a collision with a metal were 1.6 decades off, too high in 12, which passes (rev-vdW-DF2 was 1.0 decades off, too high in 10, and passes). The 43 full layers' densities were 27% off, which misses. On metals the outcome was right for 42 of 43 molecules that react on heating, and 18 of 27 that leave whole, which misses. Another 5 of its slowest cases hadn't ended. No rate was checked for a precursor of Mo, Ru or Hf, on a native oxide, or for any precursor on a layer.", "The layer is one packing in a small periodic cell, on an ideal slab, and a missing molecule repeats in every cell. A real layer has a range of gaps, and boundaries and dirt, and can spread aside to make room. A co-reactant can also change it, as by hydrolysing a silane's remaining ligands. So these numbers don't say whether a real film grows. No barrier in a layer has been checked against a measurement.", "Forty cases on layers were searched again, from another seed and with twice the effort. In r²SCAN+rVV10, 76 bound states moved by 0.06 eV on average (5% of the binding), and three were lower by 0.2 to 0.9 eV. 126 reactions' tops moved by 0.15 eV (13% of their mean distance from the gas's level): 12 were lower by 0.2 to 1.3 eV, and 14 higher by 0.2 to 1.0. So the fastest rate at 250 °C moved over a hundredfold on 17 of 75 faces. Both searches share their potentials and their rules for sites, and can miss the same path.", "Outside the rates, energies are electronic ones, extrapolated to no smearing, with no zero-point, thermal or entropy terms and no spin–orbit coupling. They hold for this slab and coverage, and the slab's size wasn't varied for this case.", "These are calculated steps on ideal slabs, and no forecast of whether or where a film grows, even where the methods agree. A rule that we built on such steps called 22 of 50 published cases of selective deposition rightly (44%), where always saying “no selectivity” gets 25."], "on_the_full_layer": {"the_layer_alone": {"room_above_the_roomiest_site_Å": 2.3, "work_function_eV": 4.52, "dipole_e_Å": 0.35}, "binding": {"value": {"quantity": "adsorption energy of the whole precursor, which is negative where it binds", "eV": {"r²SCAN+rVV10": -0.56, "optB88-vdW": -0.68, "rev-vdW-DF2": -0.47}, "agreement": "The slab's 3 methods with dispersion agree on the sign, and span 0.21 eV, or 38% of r²SCAN+rVV10's value."}, "held_by": "no bond or hydrogen bond, going by distances", "shortest_distances_Å": {"its H to an inhibitor's H": 2.25}, "height_of_its_Ru_above_the_undisturbed_layer's_highest_heavy_atom_Å": 2.3, "bader_charge_of_the_bound_molecule_e": -0.01}, "reactions": [{"sort": "scission of its Ru–CO bond", "equation": "Ru(tmm)(CO)₃ → Ru(tmm)(CO)₂* + CO*"}, {"sort": "scission of its Ru–tmm bond", "equation": "Ru(tmm)(CO)₃ → Ru(CO)₃* + tmm*", "outcome": "Its products didn't keep their bonds as DFT relaxed them."}], "not_searched": ["No attack on the inhibitor was searched, since none of the usual sorts suits it and this precursor.", "The clean face's reaction Ru(tmm)(CO)₃ → C₇H₅O₃Ru* + H*, by C–H scission wasn't searched here."], "rates": {"celsius": [150, 250, 350], "gas_pressure_Pa": 10, "log10_collisions_with_a_site_per_second": [4.2, 4.2, 4.1], "the_whole_molecule": {"vibrations": "estimated", "entropy_of_adsorption_J_per_mol_K_at_250_C_and_1_bar": -184, "desorption": {"log10_rate_constant_per_second": {"r²SCAN+rVV10": [12.2, "at once", "at once"], "rev-vdW-DF2": ["at once", "at once", "at once"], "optB88-vdW": [10.7, 12.1, 12.9]}}, "log10_share_of_sites_taken_if_it_did_not_react": {"r²SCAN+rVV10": [-7.9, -9.0, -9.8], "rev-vdW-DF2": [-9.0, -9.9, -10.5], "optB88-vdW": [-6.5, -7.9, -8.8], "spread": [2.5, 2.0, 1.7]}}, "reactions": [{"equation": "Ru(tmm)(CO)₃ → Ru(tmm)(CO)₂* + CO*"}]}}, "on_the_layer_with_one_molecule_missing": {"the_layer_alone": {"room_above_the_roomiest_site_Å": 4.2, "work_function_eV": 4.59, "dipole_e_Å": 0.3}, "binding": {"value": {"quantity": "adsorption energy of the whole precursor, which is negative where it binds", "eV": {"r²SCAN+rVV10": -1.22, "optB88-vdW": -0.64, "rev-vdW-DF2": -0.57}, "agreement": "The slab's 3 methods with dispersion agree on the sign, and span 0.65 eV, or 53% of r²SCAN+rVV10's value."}, "held_by": "bonding of its C to the face's Cu and bonding of its Ru to the face's Cu", "shortest_distances_Å": {"its C to the face's Cu": 2.06}, "height_of_its_Ru_above_the_undisturbed_layer's_highest_heavy_atom_Å": -1.8, "bader_charge_of_the_bound_molecule_e": -0.58}, "reactions": [{"sort": "scission of its Ru–CO bond", "equation": "Ru(tmm)(CO)₃ → Ru(tmm)(CO)₂* + CO*"}, {"sort": "scission of its Ru–tmm bond", "equation": "Ru(tmm)(CO)₃ → Ru(CO)₃* + tmm*", "outcome": "Its products didn't keep their bonds as DFT relaxed them."}], "not_searched": ["No attack on the inhibitor was searched, since none of the usual sorts suits it and this precursor.", "The clean face's reaction Ru(tmm)(CO)₃ → C₇H₅O₃Ru* + H*, by C–H scission wasn't searched here."], "rates": {"celsius": [150, 250, 350], "gas_pressure_Pa": 10, "log10_collisions_with_a_site_per_second": [4.2, 4.2, 4.1], "the_whole_molecule": {"vibrations": "estimated", "entropy_of_adsorption_J_per_mol_K_at_250_C_and_1_bar": -206, "desorption": {"log10_prefactor_per_second_at_250_C": 18.7, "arrhenius_activation_energy_eV_at_250_C": {"r²SCAN+rVV10": 1.14}, "log10_rate_constant_per_second": {"r²SCAN+rVV10": [5.0, 7.7, 9.4], "rev-vdW-DF2": [12.8, "at once", "at once"], "optB88-vdW": [11.9, "at once", "at once"], "spread": [7.8, null, null]}}, "log10_share_of_sites_taken_if_it_did_not_react": {"r²SCAN+rVV10": [-0.9, -3.5, -5.3], "rev-vdW-DF2": [-8.5, -9.7, -10.5], "optB88-vdW": [-7.7, -9.1, -10.0], "spread": [7.6, 6.2, 5.2]}}, "reactions": [{"equation": "Ru(tmm)(CO)₃ → Ru(tmm)(CO)₂* + CO*"}]}}, "run_times": ["annealing of the layer with the learned potential PET-MAD and D3(BJ), 2 runs (136 to 150 atoms): 372 to 388 s each on 16 vCPUs (AMD EPYC, Intel Xeon).", "search for the precursor's poses on the layer with the learned potential PET-MAD and D3(BJ), 2 runs (153 to 167 atoms): 793 to 1,136 s each on 16 vCPUs (AMD EPYC).", "search for the precursor's reaction in the layer with the learned potential PET-MAD and D3(BJ), 4 runs (153 to 167 atoms): 2,557 to 3,542 s each on 16 vCPUs (AMD EPYC, Intel Xeon).", "r²SCAN+rVV10 relaxation of a molecule in the DFT code, with the learned potential PET-MAD choosing the steps (17 atoms): 42 s on 8 vCPUs (AMD EPYC).", "r²SCAN+rVV10 single point of a molecule in the DFT code, with a search for lower electronic states (17 atoms): 45 s on 8 vCPUs (AMD EPYC).", "r²SCAN+rVV10 relaxation, with the learned potential PET-MAD choosing the steps, 12 runs (136 to 167 atoms): 94 to 669 s each on 16 vCPUs (AMD EPYC, Intel Xeon).", "anneals by molecular dynamics, and relaxations with a learned potential, and not DFT, 6 runs (153 to 167 atoms): 89 to 197 s each on one shared H100.", "a run of the DFT code that needed more memory, 7 runs (167 atoms): 905 to 2,232 s each on 16 vCPUs (AMD EPYC, Intel Xeon).", "r²SCAN+rVV10 single point, with a search for lower electronic states (167 atoms): 2,404 s on 32 vCPUs (Intel Xeon).", "r²SCAN+rVV10 single point, with a search for lower electronic states, 7 runs (136 to 167 atoms): 1,858 to 5,902 s each on 16 vCPUs (Intel Xeon).", "r²SCAN+rVV10 search for a saddle in the DFT code, with the learned potential PET-MAD choosing the steps, 4 runs (153 to 167 atoms): 791 to 1,786 s each on 16 vCPUs (AMD EPYC, Intel Xeon).", "rev-vdW-DF2 single point, with a search for lower electronic states, 5 runs (136 to 153 atoms): 666 to 1,044 s each on 16 vCPUs (AMD EPYC, Intel Xeon).", "optB88-vdW single point, with a search for lower electronic states, 5 runs (136 to 153 atoms): 491 to 1,146 s each on 16 vCPUs (AMD EPYC, Intel Xeon).", "rev-vdW-DF2 single point of a molecule in the DFT code, with a search for lower electronic states (17 atoms): 36 s on 8 vCPUs (AMD EPYC).", "optB88-vdW single point of a molecule in the DFT code, with a search for lower electronic states (17 atoms): 38 s on 8 vCPUs (AMD EPYC).", "rev-vdW-DF2 single point, with a search for lower electronic states, 3 runs (167 atoms): 768 to 2,100 s each on 32 vCPUs (AMD EPYC, Intel Xeon).", "optB88-vdW single point, with a search for lower electronic states, 3 runs (167 atoms): 484 to 1,365 s each on 32 vCPUs (AMD EPYC, Intel Xeon)."]}